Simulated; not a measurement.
{"molecule": "WCl(OH)", "what": "The cross section and rate for the ionisation of chloro(hydroxo)tungsten by electrons, with its polarisability, in the gas", "formula": "HClOW", "ligands": {"OH": "hydroxo"}, "about": "Each species is calculated as one molecule in vacuum, in its lowest form found. Molecules are chosen to fill series, and some have never been made.", "series": ["The ions of MCl(OH), in the gas", "The ions of W(OH)X, in the gas", "The ions of WClX, in the gas", "The ions of WClₙ(OH), in the gas", "The ions of WCl₂₋ₙ(OH)ₙ, in the gas"], "method": {"structure": "The lowest form found of the neutral, a triplet, from starts that the learned potential OrbMol-v2 proposed. It was relaxed in ωB97X-D3(BJ), in PySCF.", "cross_section": "The binary-encounter-Bethe (BEB) model of Kim and Rudd (Phys. Rev. A 50, 3954), a formula with no fitted constant, on the binding and kinetic energies of Hartree–Fock orbitals from PySCF 2.15.1. Those are in def2-TZVP. The level with the largest share (100%) of the orbital that ωB97X-D3(BJ)'s ion lacks is moved to ωB97M-V's vertical ionisation energy, as is any that lies above that, and the others keep Hartree–Fock's energies, which are often too deep. The rates depend strongly on those levels, so they're rougher than the peak. It's the total over all the ions that a collision gives, but leaves out excitation followed by autoionisation. Orbitals of like energies are listed together. Atoms beyond Ne have that basis uncontracted, and SBKJC core potentials, after Huo and Kim (Chem. Phys. Lett. 319, 576). Ionisation from those cores is left out.", "on_G₀W₀'s_levels": "The same sum, on ωB97X-D3(BJ)'s orbitals in that basis, with their binding energies from PySCF's G₀W₀ (density-fitted, by analytic continuation), and with no level moved. Each estimates a band of the photoelectron spectrum, without spin–orbit coupling, though beyond about 20 eV a real band often breaks up into satellites. Levels that DFT puts deeper than 40 eV only keep DFT's energies, and are marked so. A level's make-up is Löwdin's, in the free atoms' orbitals. Each spin has levels of its own, which only roughly stand for the ion's multiplets.", "dipole_and_polarisability": "ωB97M-V without its VV10 term, in PySCF, with all electrons in x2c-TZVPPall and diffuse functions. The polarisability is the electronic part alone, from the dipole in small static fields."}, "checks_against_measurements": ["On 1 measured peak cross section of a transition metal's compound, BEB on Hartree–Fock's levels is off by 0.30 Å² (2.0%), but that is too few to judge. BEB on G₀W₀'s levels is off by 9.7%.", "The rates, and the cross sections away from the peak, aren't checked.", "On 23 measured first photoelectron bands of transition metals' compounds (mostly closed shells), G₀W₀ is off by a mean of 0.25 eV (2.6%) and at most 0.7 eV, which passes the limit of 5% that was set beforehand. Their deeper levels aren't checked.", "On 16 measured polarisabilities (of hydrides, halides, three metallocenes and OsO4), ωB97M-V is off by a mean of 0.31 Å³ (3.6%), which passes the limit of 6% that was set beforehand, as do its trends. It had no case like this one, so this counts as unchecked."], "doubts": ["Some of these results are doubtful; see the notes after them."], "vertical_ionisation_energy_eV": {"ωB97M-V": 7.79, "PBE0-D3(BJ)": 7.36, "r²SCAN-D4": 7.12, "B2GP-PLYP-D3(BJ)": 7.56, "CCSD(T)": 7.53}, "Hartree–Fock_orbitals_[binding_eV,kinetic_eV,electrons]": [[6.9, 21.1, 1, "moved to the ionisation energy"], [9.5, 27.4, 1], [10.9, 46.6, 2], [13.0, 23.7, 4], [14.2, 29.5, 2], [15.3, 55.4, 4], [20.7, 54.1, 2], [29.4, 16.3, 2], [36.6, 75.3, 2], [51.9, 51.0, 2], [55.3, 49.5, 2], [56.7, 49.6, 2], [93.8, 37.0, 1], [96.2, 36.4, 1], [560.6, 794.4, 2]], "BEB_cross_section_Å²": {"8 eV": 0.0313, "10 eV": 0.387, "12 eV": 0.933, "15 eV": 2.11, "20 eV": 4.42, "30 eV": 7.31, "50 eV": 9.47, "70 eV": 9.88, "100 eV": 9.56, "200 eV": 7.59, "500 eV": 4.49, "1000 eV": 2.73}, "its_peak": {"eV": 72, "Å²": 9.88}, "BEB_rate_coefficient_for_Maxwellian_electrons_m³_per_s": {"kT = 2 eV": {"value": 5.2e-16, "with_the_methods'_highest_and_lowest_ionisation_energies": [5.2e-16, 7.2e-16]}, "kT = 3 eV": {"value": 3.2e-15, "with_the_methods'_highest_and_lowest_ionisation_energies": [3.2e-15, 3.9e-15]}, "kT = 5 eV": {"value": 1.7e-14, "with_the_methods'_highest_and_lowest_ionisation_energies": [1.7e-14, 1.9e-14]}, "kT = 10 eV": {"value": 7.7e-14, "with_the_methods'_highest_and_lowest_ionisation_energies": [7.7e-14, 8.2e-14]}}, "on_G₀W₀'s_levels": {"G₀W₀_levels_[binding_eV,kinetic_eV,electrons,make-up]": [[7.1, 23.0, 1, "59% W 6s, 39% W 5d"], [8.6, 25.8, 1, "56% W 6s, 41% W 5d"], [8.6, 45.1, 2, "99% W 5d"], [12.4, 26.1, 4, "86% Cl 3p"], [13.4, 30.2, 2, "84% Cl 3p"], [13.9, 54.6, 4, "80% O 2p"], [19.0, 55.4, 2, "66% O 2p"], [25.0, 16.4, 2, "89% Cl 3s"], [31.6, 76.1, 2, "74% O 2s"], [48.1, 50.9, 2, "100% W 5p", "DFT's"], [50.2, 49.8, 4, "98% W 5p", "DFT's"], [85.3, 37.3, 2, "99% W 5s", "DFT's"], [524.5, 793.8, 2, "100% O 1s", "DFT's"]], "BEB_cross_section_Å²": {"8 eV": 0.168, "10 eV": 0.894, "12 eV": 1.72, "15 eV": 3.38, "20 eV": 6.02, "30 eV": 9.2, "50 eV": 11.4, "70 eV": 11.7, "100 eV": 11.2, "200 eV": 8.78, "500 eV": 5.12, "1000 eV": 3.1}, "its_peak": {"eV": 67, "Å²": 11.7}, "BEB_rate_coefficient_for_Maxwellian_electrons_m³_per_s": {"kT = 2 eV": 9.9e-16, "kT = 3 eV": 5.3e-15, "kT = 5 eV": 2.5e-14, "kT = 10 eV": 1e-13}, "agreement": "Its first level, at 7.09 eV, is 7% below ωB97M-V's vertical ionisation energy without its spin–orbit shift. Its peak is 19% above that on Hartree–Fock's levels, and its rate at kT = 3 eV is 67% above theirs."}, "in_ωB97M-V": {"dipole_moment_D": 2.75, "mean_polarisability_Å³": 10.2}, "atoms_in_ωB97X-D3(BJ)_Å": "W 0.000 0.000 0.000; Cl -0.682 -0.592 -2.041; O 0.564 0.466 1.663; H 0.867 0.698 2.539", "notes_on_the_results": {"doubts": ["The methods disagree on the spin of WCl(OH): the quintet is lower in PBE0-D3(BJ) and r²SCAN-D4, by up to 0.24 eV. The relaxed WCl(OH) is taken as the triplet in every method.", "The methods disagree on the spin of WCl(OH): the singlet is lower in r²SCAN-D4, by up to 0.13 eV. The relaxed WCl(OH) is taken as the triplet in every method."]}, "run_times": ["ωB97X-D3(BJ) relaxations of a neutral species, with its vibrations, and its single points in four functionals and with spin–orbit coupling, and its ions at that structure, its Hartree–Fock orbitals and its dipole in small fields, in PySCF (4 atoms): 778 s on 4 vCPUs (AMD EPYC).", "ωB97X-D3(BJ) single points of a neutral and its cation, with the neutral's Hartree–Fock orbitals and G0W0 levels, in PySCF (4 atoms): 29 s on 4 vCPUs (AMD EPYC)."]}